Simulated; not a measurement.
{"series": "Core levels after adsorption of the compounds MCl3 on bare Si(100), with buckled dimers (p(2×2))", "what_changes": "the central atom M", "about": "These values are gathered from the members' own records, and the series may have further members that aren't given here. A pair of members is compared in the methods that have both. The methods disagree on it if two put it in opposite orders, each by more than any stated margin, and it's otherwise too close to tell if one is within that margin. Signs are counted likewise. A percentage is null where the mean size is within the margin. Agreement between methods doesn't show that they're right.", "quantities": [{"quantity": "shift of the named atom's line from the free molecule's, in eV", "methods_and_checks": ["Plane-wave PAW DFT in VASP 6.6.1, as the difference of total energies with and without a core hole, corrected on a surface for the hole's periodic images. Each functional takes the same structure, which r²SCAN+rVV10 in our DFT code relaxed, mostly from a learned potential's proposal. Each element's binding energies are tied to one measured line, so the functionals' agreement on their size shows little, and it's their changes between members that test them. The runs have a frozen core, and on our test molecules r²SCAN's 2p shifts of Al, Si, P and S were on average 6 to 7% larger than all-electron PySCF's, by up to 0.6 eV, and some metals' were off by as large a share or more. A small shift whose initial- and final-state parts nearly cancel can be off by a larger one. A member with unlike atoms of an element gives the sort that its note names. Unless the quantity names an element, that atom can be of another element from one member to the next, as the one that binds comes first. Outside metals each face has its own zero, its vacuum level, so a change of binding energy between faces includes that of their potentials, and spectra wouldn't show it as it stands. Members can differ in their site and coverage, and their own records have the known errors."], "members": [{"member": "AlCl3", "note": "2p3/2 of Al in AlCl3, bonded to 3 Cl, and to Si of the surface; counted from free AlCl3's Al bonded to 3 Cl; its sort is unchecked against measurements", "r²SCAN": -2.65, "HSE06": -2.68, "PBEsol": -2.69}, {"member": "PCl3", "note": "2p3/2 of P in PCl3, bonded to 3 Cl, and to Si of the surface; counted from free PCl3's P bonded to 3 Cl; its own record has a doubt; its sort is unchecked against measurements. Its energy was slow to settle, probably as electrons drifted into a level that the hole pulls down, so every functional's value may include some or all of that transfer.", "r²SCAN": -1.73, "HSE06": -1.57, "PBEsol": -1.93}, {"member": "InCl3", "note": "3d5/2 of In in InCl3, bonded to Cl, and to 2 Si of the surface; counted from free InCl3's In bonded to 3 Cl; its own record has a doubt; its sort is unchecked against measurements", "r²SCAN": -3.77, "HSE06": -3.79, "PBEsol": -3.85}], "agreement": {"margin": 0.1, "all methods": {"on_each_member's_sign": {"agree": 3, "disagree": 0}, "on_each_pair's_order": {"agree": 3, "disagree": 0}}, "HSE06 against r²SCAN": {"on_each_member's_sign": {"agree": 3, "disagree": 0}, "on_each_pair's_order": {"agree": 3, "disagree": 0}, "mean_difference": 0.0367, "mean_absolute_difference_as_percent_of_the_mean_size": 2.6, "mean_absolute_difference_in_changes_between_members_as_percent_of_their_mean_size": 9.3}, "PBEsol against r²SCAN": {"on_each_member's_sign": {"agree": 3, "disagree": 0}, "on_each_pair's_order": {"agree": 3, "disagree": 0}, "mean_difference": -0.107, "mean_absolute_difference_as_percent_of_the_mean_size": 3.9, "mean_absolute_difference_in_changes_between_members_as_percent_of_their_mean_size": 7.8}}}, {"quantity": "Cl 2p3/2 binding energy from the clean face's vacuum level, in eV", "methods_and_checks": ["Plane-wave PAW DFT in VASP 6.6.1, as the difference of total energies with and without a core hole, corrected on a surface for the hole's periodic images. Each functional takes the same structure, which r²SCAN+rVV10 in our DFT code relaxed, mostly from a learned potential's proposal. Each element's binding energies are tied to one measured line, so the functionals' agreement on their size shows little, and it's their changes between members that test them. The runs have a frozen core, and on our test molecules r²SCAN's 2p shifts of Al, Si, P and S were on average 6 to 7% larger than all-electron PySCF's, by up to 0.6 eV, and some metals' were off by as large a share or more. A small shift whose initial- and final-state parts nearly cancel can be off by a larger one. A member with unlike atoms of an element gives the sort that its note names. Unless the quantity names an element, that atom can be of another element from one member to the next, as the one that binds comes first. Outside metals each face has its own zero, its vacuum level, so a change of binding energy between faces includes that of their potentials, and spectra wouldn't show it as it stands. Members can differ in their site and coverage, and their own records have the known errors."], "members": [{"member": "AlCl3", "note": "2p3/2 of Cl in AlCl3, bonded to Al, and to Si of the surface; its sort is unchecked against measurements", "r²SCAN": 204.88, "HSE06": 204.82, "PBEsol": 204.76}, {"member": "PCl3", "note": "2p3/2 of Cl in PCl3, bonded to P; its own record has a doubt; its sort is unchecked against measurements. Its energy was slow to settle, probably as electrons drifted into a level that the hole pulls down, so every functional's value may include some or all of that transfer.", "HSE06": 205.32, "PBEsol": 205.04}, {"member": "GaCl3", "note": "2p3/2 of Cl in GaCl3, bonded to Ga, and to Si of the surface; its own record has a doubt; its sort is unchecked against measurements", "r²SCAN": 204.27, "HSE06": 204.23, "PBEsol": 204.16}, {"member": "InCl3", "note": "2p3/2 of Cl in InCl3, bonded to Si of the surface; its own record has a doubt; its sort is unchecked against measurements", "r²SCAN": 204.15, "HSE06": 204.1, "PBEsol": 204.06}]}, {"quantity": "shift from the substrate's own line, of a surface atom that the species has changed, in eV", "methods_and_checks": ["Plane-wave PAW DFT in VASP 6.6.1, as the difference of total energies with and without a core hole, corrected on a surface for the hole's periodic images. Each functional takes the same structure, which r²SCAN+rVV10 in our DFT code relaxed, mostly from a learned potential's proposal. Each element's binding energies are tied to one measured line, so the functionals' agreement on their size shows little, and it's their changes between members that test them. The runs have a frozen core, and on our test molecules r²SCAN's 2p shifts of Al, Si, P and S were on average 6 to 7% larger than all-electron PySCF's, by up to 0.6 eV, and some metals' were off by as large a share or more. A small shift whose initial- and final-state parts nearly cancel can be off by a larger one. A member with unlike atoms of an element gives the sort that its note names. Unless the quantity names an element, that atom can be of another element from one member to the next, as the one that binds comes first. Outside metals each face has its own zero, its vacuum level, so a change of binding energy between faces includes that of their potentials, and spectra wouldn't show it as it stands. Members can differ in their site and coverage, and their own records have the known errors."], "members": [{"member": "AlCl3", "note": "2p3/2 of surface Si bonded to 3 Si, and to Cl of the species; its sort is unchecked against measurements", "r²SCAN": 0.86, "HSE06": 0.94, "PBEsol": 0.78}, {"member": "PCl3", "note": "2p3/2 of surface Si bonded to 3 Si, and to P of the species; its sort is unchecked against measurements", "r²SCAN": 0.61, "HSE06": 0.65, "PBEsol": 0.56}, {"member": "GaCl3", "note": "2p3/2 of surface Si bonded to 3 Si, and to Cl of the species; its own record has a doubt; its sort is unchecked against measurements", "r²SCAN": 0.69, "HSE06": 0.73, "PBEsol": 0.63}, {"member": "InCl3", "note": "2p3/2 of surface Si bonded to 3 Si, and to Cl of the species; its own record has a doubt; its sort is unchecked against measurements", "r²SCAN": 0.65, "HSE06": 0.66, "PBEsol": 0.57}], "agreement": {"margin": 0.1, "all methods": {"on_each_member's_sign": {"agree": 4, "disagree": 0}, "on_each_pair's_order": {"agree": 3, "disagree": 0, "too_close_to_tell": 3}}, "HSE06 against r²SCAN": {"on_each_member's_sign": {"agree": 4, "disagree": 0}, "on_each_pair's_order": {"agree": 3, "disagree": 0, "too_close_to_tell": 3}, "mean_difference": 0.0425, "mean_absolute_difference_as_percent_of_the_mean_size": 6.0, "mean_absolute_difference_in_changes_between_members_as_percent_of_their_mean_size": 26.6}, "PBEsol against r²SCAN": {"on_each_member's_sign": {"agree": 4, "disagree": 0}, "on_each_pair's_order": {"agree": 3, "disagree": 0, "too_close_to_tell": 3}, "mean_difference": -0.0675, "mean_absolute_difference_as_percent_of_the_mean_size": 9.6, "mean_absolute_difference_in_changes_between_members_as_percent_of_their_mean_size": 13.9}}}]}